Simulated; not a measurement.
{"title": "NH* → N* + H*, bridging the two atoms of one dimer (Si and Si) on Si₀.₅Ge₀.₅(001)-2×1, strained to the lattice of Si (−2.0%)", "sort": "decomposition of an adsorbed fragment", "process": "epitaxy on Si₀.₅Ge₀.₅ from the vapour, or its doping, pretreatment or contamination", "equation": "NH* → N* + H*", "surface": "Si₀.₅Ge₀.₅(001)-2×1, strained to the lattice of Si (−2.0%): rows of dimers, eight to a cell. It is clean but for the reacting site. The site is the two atoms of one dimer (Si and Si), which the group bridges. In the equation, * marks a group on the surface.", "series": [{"series": "decomposition of an adsorbed fragment, as the reaction changes (crystal: Si₀.₅Ge₀.₅; face: (001)-2×1; cover of the other sites: none; strain: that of growth on Si; bridging the two atoms of one dimer (Si and Si))", "what_changes": "the reaction", "here": "NH* → N* + H*"}, {"series": "decomposition of an adsorbed fragment, as the crystal changes (reaction: NH* → N* + H*; face: (001)-2×1; cover of the other sites: none; strain: that of growth on Si; bridging the two atoms of one dimer (Si and Si))", "what_changes": "the crystal", "here": "Si₀.₅Ge₀.₅"}, {"series": "decomposition of an adsorbed fragment, as the site changes (reaction: NH* → N* + H*; crystal: Si₀.₅Ge₀.₅; face: (001)-2×1; cover of the other sites: none; strain: that of growth on Si)", "what_changes": "the site", "here": "bridging the two atoms of one dimer (Si and Si)"}], "method": {"slab": "The slab has 7 atomic layers, and was built, before its strain, at the weighted mean of the r²SCAN+rVV10 lattice constants of Si and Ge. Its atoms are in one fixed random arrangement, apart from the site's, and other arrangements would give other values. Its lowest two layers are held, as is the underside's ending of H. The top's reconstruction and cover were chosen, and weren't tested against others. For this record DFT relaxed all but the 64 held atoms of the slab's 146 (Ge₅₅Si₅₇NH₃₃), in a periodic cell of 15.37 by 15.37 Å at 90° (2.36 nm²) that is 25 Å high.", "dft": "Plane-wave PAW DFT in our DFT code, with a cutoff of 510 eV (around which the plane waves fade out), the single k-point (0.25, 0.25), Gaussian smearing of 0.02 eV and a dipole correction. Structures were converged on r²SCAN+rVV10's own forces, to 0.03 eV/Å unless a doubt says otherwise, by our optimiser, in which a learned potential only chooses the next point. Each energy is then a single point with a search for lower electronic states, magnetic ones included. The values in HSE06-D3(BJ), rev-vdW-DF2 and RPBE are such single points on r²SCAN+rVV10's structures, and not those methods' own minima or saddles. RPBE has no dispersion term, so can put a state that dispersion binds, as it does a large adsorbed molecule, far too high.", "search": "Paths were searched with the potential PET-MAD (PET-MAD-S 1.6, learned from r²SCAN without spin), with D3(BJ) added. From 4 choices of reacting atoms it relaxed 101 poses with the bonds half made, tried to climb from 11 of them to saddles, and drove the bonds from 10 other starts, and found 13 paths, repeats included. The choices were of these sorts: the group's H moves to a surface Ge atom that is two bonds from its site; the group's H moves to a surface Si atom that is two bonds from its site. 4 of the lowest paths were then tried in DFT. The record gives one that runs downhill from the gas if there is one, and otherwise the lowest, preferring those without side reactions. Each saddle has a negative curvature in DFT, and was followed down on both sides. A lower path, or another reaction altogether, may exist.", "zero_point_terms": "They are harmonic, from the vibrations of 8 atoms at and around the reacting bonds, with all the others held. Each is for r²SCAN+rVV10's own states, and needn't suit a method whose value is between others.", "warnings": "The optimiser's points go through the program's interface for dynamics, which can warn of a trajectory's energy whenever the search jumps to an unrelated structure. A real change of electronic state at a given structure shows against its single point, and is then listed as a doubt."}, "known_errors": ["This sort of step missed our check against measurements. Against a barrier that we estimated from the measured lifetime of SiH₃ on Si(001) and an assumed prefactor, with zero-point terms added and the lowest of our mechanisms, r²SCAN+rVV10 was 0.34 eV too low (36% of its size). On the same structures the error was 0.34 eV (37%) in HSE06-D3(BJ), 0.53 eV (56%) in rev-vdW-DF2, 0.40 eV (43%) in RPBE.", "In 94 random steps of this kind, a second search with two to four times the tries found a path more than 0.1 eV lower, or one with no barrier, in 6, where barriers averaged 1.0 eV. Six slower ones hadn't ended, and neither search can find a mechanism that wasn't among its routes.", "On our structures, mostly of non-metals, VASP's single points repeated 133 of r²SCAN+rVV10's barriers to 0.008 eV on average (1% of their mean size), and 159 reaction energies to 0.012 eV (1%). A finer k-mesh moved such values by under 0.01 eV on average (under 1%), and by 0.17 eV at most.", "Energies are electronic ones, extrapolated to no smearing, with no zero-point, thermal or entropy terms and no spin–orbit coupling. They hold for this slab and coverage, and the slab's size wasn't varied for this case."], "doubts": ["Some of these results are doubtful; see the notes after them."], "reacting_bonds": {"site_and_mechanism": "the group's H moves to a surface Ge atom that is two bonds from its site", "bonds_to_form": ["H146–Ge16"], "bonds_to_break": ["N145–H146"]}, "outcome": "One saddle was found on the path.", "values": [{"quantity": "barrier", "definition": "The energy of the saddle less that of the surface before the step.", "eV": {"r²SCAN+rVV10": 1.99, "HSE06-D3(BJ)": 2.25, "rev-vdW-DF2": 1.76, "RPBE": 1.9}, "agreement": "The slab's 3 methods with dispersion span 0.49 eV, or 25% of r²SCAN+rVV10's value.", "zero_point_term_to_add_eV": {"r²SCAN+rVV10": -0.16}}, {"quantity": "reverse barrier", "definition": "The energy of the saddle less that of the path's end.", "eV": {"r²SCAN+rVV10": 1.8, "HSE06-D3(BJ)": 1.92, "rev-vdW-DF2": 1.54, "RPBE": 1.58}, "agreement": "The slab's 3 methods with dispersion span 0.38 eV, or 21% of r²SCAN+rVV10's value.", "zero_point_term_to_add_eV": {"r²SCAN+rVV10": -0.08}}, {"quantity": "reaction energy", "definition": "The energy of the path's end less that of the surface before the step. It's negative where the step releases energy. The product is the minimum in which this path ends, and may not be the lowest.", "eV": {"r²SCAN+rVV10": 0.19, "HSE06-D3(BJ)": 0.33, "rev-vdW-DF2": 0.22, "RPBE": 0.32}, "agreement": "The slab's 3 methods with dispersion agree on the sign, and span 0.14 eV, or 74% of r²SCAN+rVV10's value. RPBE, without dispersion, has the same sign as r²SCAN+rVV10.", "zero_point_term_to_add_eV": {"r²SCAN+rVV10": -0.08}}, {"quantity": "reaction energy to the lowest product found", "definition": "The same equation's energy, to the lowest product found, which DFT relaxed from a like state that this or another case had reached on the same face. This case's series take this value. In it Si15 is bonded to H146, Si31, Si27 and Ge16; N145 is bonded to Si12 and Si11; H146 is bonded to Si15.", "eV": {"r²SCAN+rVV10": -0.22, "HSE06-D3(BJ)": -0.05, "rev-vdW-DF2": -0.25, "RPBE": -0.15}, "agreement": "The slab's 3 methods with dispersion agree on the sign, and span 0.20 eV, or 91% of r²SCAN+rVV10's value. RPBE, without dispersion, has the same sign as r²SCAN+rVV10."}], "rate_constants": {"about": "log₁₀ of rates in s⁻¹ over one saddle at one site, by harmonic transition-state theory. Each takes its method's energies, and r²SCAN+rVV10's quantum vibrations of the atoms that the zero-point terms cover, with those under 50 cm⁻¹ raised to that. The spread is that of the methods with dispersion. It isn't the whole error, since tunnelling, other paths, anharmonic motion and the other atoms' entropy are left out. None is given where a barrier is too low for the theory, or from a molecule that the method binds by under 3kT. They haven't been checked against measurements, and aren't rates of growth or etching.", "tables": [{"of": "From the surface before the step over the saddle.", "rates": [{"celsius": 400, "log10_per_second": {"r²SCAN+rVV10": -0.9, "HSE06-D3(BJ)": -2.8, "rev-vdW-DF2": 0.9, "RPBE": -0.2}, "spread_in_decades": 3.7}, {"celsius": 600, "log10_per_second": {"r²SCAN+rVV10": 2.3, "HSE06-D3(BJ)": 0.8, "rev-vdW-DF2": 3.7, "RPBE": 2.9}, "spread_in_decades": 2.9}, {"celsius": 800, "log10_per_second": {"r²SCAN+rVV10": 4.3, "HSE06-D3(BJ)": 3.1, "rev-vdW-DF2": 5.4, "RPBE": 4.8}, "spread_in_decades": 2.3}, {"celsius": 1000, "log10_per_second": {"r²SCAN+rVV10": 5.7, "HSE06-D3(BJ)": 4.7, "rev-vdW-DF2": 6.6, "RPBE": 6.1}, "spread_in_decades": 1.9}]}, {"of": "Backwards from the path's end over the saddle.", "rates": [{"celsius": 400, "log10_per_second": {"r²SCAN+rVV10": 0.2, "HSE06-D3(BJ)": -0.7, "rev-vdW-DF2": 2.2, "RPBE": 1.9}, "spread_in_decades": 2.9}, {"celsius": 600, "log10_per_second": {"r²SCAN+rVV10": 3.2, "HSE06-D3(BJ)": 2.5, "rev-vdW-DF2": 4.7, "RPBE": 4.5}, "spread_in_decades": 2.2}, {"celsius": 800, "log10_per_second": {"r²SCAN+rVV10": 5.1, "HSE06-D3(BJ)": 4.5, "rev-vdW-DF2": 6.3, "RPBE": 6.1}, "spread_in_decades": 1.8}, {"celsius": 1000, "log10_per_second": {"r²SCAN+rVV10": 6.4, "HSE06-D3(BJ)": 5.9, "rev-vdW-DF2": 7.4, "RPBE": 7.3}, "spread_in_decades": 1.5}]}]}, "notes": ["Some of this surface's bare mixed dimers have Si up, as a row's tilts were started alternating. ", "HSE06-D3(BJ)'s values are less sure, since the program warned of the surface before the step, the saddle and the path's end (dispersion reference change)."], "states": {"about": "All of these are r²SCAN+rVV10's, unless a key names another method. An atom's number is its place in the cell, and a bonded neighbour is any atom within about 1.3 times the sum of the covalent radii, which at a saddle can be a mere contact. Energies count from the surface before the step, with any arriving gas far away. An imaginary wavenumber is from DFT's curvature along a direction that the optimiser's model gave, so its size is a lower limit. Stiff vibrations are the harmonic ones above 1300 cm⁻¹, of the atoms around the reacting bonds alone. Bader's charges are left out where their basins were doubtful, and on a slab with covalent bonds between like atoms, where their signs can mislead. Löwdin's are on another scale, and are too positive by the electrons that their orbitals miss, as their mean shows. A slab's gap and edges are those of the whole thin slab at its k-points, surface states and underside included, so they aren't the material's own. Those points omit Γ, so they can overstate even the slab's gap, and serve only to compare states. The dipole is the whole cell's, and is positive where its positive end is on top.", "in_order": [{"state": "the surface before the step", "is": "a minimum", "energy_eV": 0.0, "lengths_Å": {"H146–Ge16": 4.62, "N145–H146": 1.01}, "stiff_vibrations_per_cm": [3562], "bonded_neighbours_Å": {"Ge16": "Si15 2.40, Ge28 2.40, Ge32 2.41", "N145": "H146 1.01, Si12 1.72, Si11 1.76", "H146": "N145 1.01"}, "loewdin_charges_e": {"Ge16": 0.21, "N145": -0.85, "H146": 0.34, "mean of all atoms": 0.04}, "gap_eV": {"r²SCAN+rVV10": 0.76, "HSE06-D3(BJ)": 1.13}, "band_edges_from_the_vacuum_eV": {"r²SCAN+rVV10": {"highest_filled": -5.04, "lowest_empty": -4.28}, "HSE06-D3(BJ)": {"highest_filled": -5.17, "lowest_empty": -4.04}}, "dipole_e_Å": 0.03}, {"state": "the path's start", "is": "a minimum", "energy_eV": -0.01, "lengths_Å": {"H146–Ge16": 4.38, "N145–H146": 1.01}}, {"state": "the saddle", "is": "a saddle", "energy_eV": 1.99, "lengths_Å": {"H146–Ge16": 1.77, "N145–H146": 1.57}, "angles_deg": {"N145–H146–Ge16": 140}, "imaginary_wavenumber_per_cm": 1315, "bonded_neighbours_Å": {"Ge16": "H146 1.77, Si15 2.48, Ge28 2.49, Ge32 2.56", "N145": "Si12 1.69, Si11 1.71", "H146": "Ge16 1.77"}, "loewdin_charges_e": {"Ge16": -0.04, "N145": -0.8, "H146": 0.12, "mean of all atoms": 0.04}, "gap_eV": {"r²SCAN+rVV10": 0.64, "HSE06-D3(BJ)": 0.98}, "dipole_e_Å": -0.24}, {"state": "the path's end", "is": "a minimum", "energy_eV": 0.19, "lengths_Å": {"H146–Ge16": 1.54, "N145–H146": 4.33}, "stiff_vibrations_per_cm": [2044], "bonded_neighbours_Å": {"Ge16": "H146 1.54, Ge28 2.44, Ge32 2.44, Si15 2.48", "N145": "Si12 1.64, Si11 1.65", "H146": "Ge16 1.54"}, "loewdin_charges_e": {"Ge16": 0.11, "N145": -0.88, "H146": -0.02, "mean of all atoms": 0.04}, "gap_eV": {"r²SCAN+rVV10": 0.7, "HSE06-D3(BJ)": 1.08}, "dipole_e_Å": -0.28}]}, "structures": {"about": "Positions in Å of the reacting groups and the atoms that hold them, with the vacuum along +z. The slab is periodic in its plane, so two bonded atoms may be printed a cell apart. The minima and saddles are r²SCAN+rVV10's.", "the path's start": "Si11 8.47 7.71 15.13; Si12 10.77 7.80 15.09; Si15 8.86 11.56 14.87; Ge16 11.12 11.64 15.72; Ge28 11.49 9.80 14.07; Ge32 11.43 13.49 14.03; N145 9.65 7.80 16.42; H146 9.65 7.89 17.43", "the saddle": "Si11 8.40 7.99 15.10; Si12 11.06 7.84 14.91; Si15 8.09 11.64 15.58; Ge16 10.55 11.33 15.49; Ge28 11.55 9.81 13.80; Ge32 11.40 13.38 14.20; N145 9.83 8.32 15.97; H146 10.30 9.78 16.29", "the path's end": "Si11 8.21 7.75 15.07; Si12 10.97 7.74 15.09; Si15 8.26 11.53 15.66; Ge16 10.72 11.60 15.34; Ge28 11.53 9.74 14.00; Ge32 11.42 13.52 14.01; N145 9.59 7.75 15.97; H146 11.48 11.58 16.68"}, "notes_on_the_results": {"doubts": ["The program warned of the lowest product in HSE06-D3(BJ) (dispersion reference change)."]}, "run_times": ["relaxations with the learned potential PET-MAD and D3(BJ) (146 atoms): 51 s on 8 vCPUs (Intel Xeon).", "r²SCAN+rVV10 relaxation in our DFT code, with the learned potential PET-MAD choosing the steps, 16 runs (146 to 149 atoms): 93 to 443 s each on 16 vCPUs (AMD EPYC, AMD EPYC 9755, Intel Xeon).", "r²SCAN+rVV10 single point in our DFT code, with a search for lower electronic states, 18 runs (146 atoms): 212 to 536 s each on 16 vCPUs (AMD EPYC, AMD EPYC 9755, Intel Xeon).", "search for the step's paths with the learned potential PET-MAD and D3(BJ) (146 atoms): 1,085 s on 16 vCPUs (AMD EPYC).", "r²SCAN+rVV10 search for saddles and their ends in our DFT code, with the learned potential PET-MAD choosing the steps (146 atoms): 3,578 s on 16 vCPUs (Intel Xeon).", "rev-vdW-DF2 single point in our DFT code, with a search for lower electronic states, 2 runs (146 atoms): 221 to 233 s each on 16 vCPUs (AMD EPYC 9755, Intel Xeon).", "RPBE single point in our DFT code, with a search for lower electronic states, 2 runs (146 atoms): 186 to 209 s each on 16 vCPUs (AMD EPYC 9755, Intel Xeon).", "HSE06-D3(BJ) single point in our DFT code, with a search for lower electronic states, 2 runs (146 atoms): 33 to 37 s each on one H100.", "rev-vdW-DF2 single points on 2 structures in our DFT code, with a search for lower electronic states (146 atoms): 216 s on 16 vCPUs (AMD EPYC).", "RPBE single points on 2 structures in our DFT code, with a search for lower electronic states (146 atoms): 266 s on 16 vCPUs (AMD EPYC).", "HSE06-D3(BJ) single points on 2 structures in our DFT code, with a search for lower electronic states (146 atoms): 72 s on one H100.", "r²SCAN+rVV10 force constants by finite differences in our DFT code, 3 runs (146 atoms): 786 to 817 s each on 16 vCPUs (AMD EPYC).", "search for the lowest product with the learned potential PET-MAD and D3(BJ) (146 atoms): 250 s on 16 vCPUs (Intel Xeon)."]}